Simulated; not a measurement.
{"film": "amorphous InGaZnO₄ (cooled at 3 K/ps)", "defect": "an oxygen vacancy", "method": "Plane-wave PAW DFT in VASP 6.6.1, with the potentials In_d, Ga_d_GW, Zn, O and H, at 450 eV, in a periodic amorphous cell of about 72 metal atoms, made self-consistent at the one k-point (¼, ¼, ¼). Each run begins with a rough one in PBEsol, which in a charged cell gives a BRMIX warning, as it starts from neutral atoms. Every run is a single point at a structure that r²SCAN relaxed in our DFT code, in a cell that a learned potential had quenched. A defect's structure is a minimum from a search about one site. It needn't be the lowest there, nor its charge the stable one. The cell has one defect for about 100 O, and a uniform background cancels any charge. Its O are matched to the perfect film's by the least movement, which also names any vacant site, and a distance from the defect is from the nearest of that site and its H. r²SCAN and LAK are meta-GGAs, and HSE06 is a screened hybrid. A quadrupole coupling, as NMR sees it, is C_Q = eQV_zz/h, where V_zz is the largest principal value in size of the electric field gradient at the nucleus, with the atoms at rest and no spin. η is that tensor's asymmetry, from 0 to 1, and near 1 the sign of C_Q means little. Q is 2.85783 for ²H, −25.58 for ¹⁷O, 772 for ¹¹⁵In, 107 for ⁷¹Ga and 122 for ⁶⁷Zn, in mb (Pyykkö, Mol. Phys. 116, 1328, 2018), the last good to 8%. The cores are frozen, so their polarisation is left out. The atoms described are any H, any hydroxyl's O, the nearest metal to any H on metal and, where electrons are trapped, the nearby metal or pair of metals whose spheres gain most s electrons in r²SCAN. Beside an H, those must also match the metals that hold the electrons in our DFT code. If that leaves no O or no metal, the most changed one is added, which is that within 4 Å whose 1s level the defect moves most, up or down. In, Ga and Zn count as bonded to O within 2.65, 2.35 and 2.5 Å, and to H within 2.45, 2.2 and 2.25, and H to O within 1.3.", "film's_making": "The film is modelled by 8 cubic, periodic and stoichiometric cells of 168 atoms, with no surface and no hydrogen of their own. A learned potential cooled each from a melt, at 3 K/ps from 1,900 to 700 K, at no pressure. r²SCAN relaxed the cells to zero pressure, though a cube keeps a shear stress of about 1 GPa, and aged them: it put a vacancy (neutral, and +2) or a proton at each O, or a hydride beside each metal atom, relaxed, undid that and relaxed again, and kept any form that was over 0.04 eV lower with no O–O or metal–metal bond. A wider search can still find lower ones. A sputtered or ALD film isn't made so, and its structure may differ.", "known_errors": "Against PySCF's r²SCAN with all electrons in 11 small molecules, the gradients at In, Ga and Zn were on average 10 to 12% too small with the usual potentials, and 2 to 4% with semicore ones, which free the next s and p shells. With either they were about 4% too small at O, and 3% too large at H. In four cells of amorphous InGaZnO₄, semicore potentials raised In's by 10%, Ga's by 9% and Zn's by 4%. No value here is corrected for that. In five defects' cells with the usual potentials, a cutoff of 600 eV or four k-points moved an element's in r²SCAN by under 1% on average. No larger cell was tried, and no second code has repeated a film.", "lab_check": "Against seven measured couplings of Zn, Ga and O in crystalline oxides and hydroxides, r²SCAN's median miss was 20%, which misses our bar of 15%, LAK's 20% and HSE06's 18%. r²SCAN's were 20 to 26% too small at three Ga, 43% at the one Zn, and up to 17% too large at three O. With semicore potentials, which we tried afterwards, its median miss was 18%. We found none at In or H, or in a film.", "series": "Quadrupole couplings: oxygen vacancies in amorphous InGaZnO₄ (cooled at 3 K/ps)", "cell": {"name": "cell 5, site 112", "atoms_with_no_defect": "In24 Ga24 Zn24 O96", "side_Å": 12.88, "film's_density_g/cm³": 5.88}, "charge": "+2", "metals_about_the_vacant_site_in_the_perfect_film": "In2GaZn", "atoms_within_4_Å_of_the_defect_or_described_below,_by_their_numbers_in_this_cell,_xyz_in_Å": "the vacant site: 0.00 0.00 0.00; In 1: 1.92 -0.20 -0.35; O 85: 0.93 -1.14 1.38; Zn 65: -0.66 -0.15 2.01; O 120: 1.20 1.69 -0.69; O 74: -1.35 1.51 0.97; O 98: -1.80 -1.17 0.74; Ga 45: -2.25 0.38 -0.23; O 80: 1.29 -1.90 -1.42; In 2: -0.44 -2.72 -0.35; In 16: 0.52 2.56 1.08; O 164: -1.87 0.80 -1.99; O 95: -1.81 -2.08 -1.79; Ga 34: -1.38 -0.77 -2.94; In 3: 1.26 1.65 -2.83; O 124: 1.13 1.69 2.88; O 117: 0.33 -0.21 -3.51; O 130: 3.52 -0.62 0.85; Ga 31: 2.58 -1.31 2.26; O 112: 2.87 0.14 -2.30; O 135: -0.81 -0.16 3.87; Ga 41: 1.94 -1.40 -3.20", "about_this_form": ["The film doesn't go back once this defect is undone, so its changes include a lasting rearrangement."], "nuclei": [{"nucleus": "¹⁷O of atom 74", "is": "the most changed O within 4 Å", "neighbours_(and_how_many_O_each_metal_has)": "Ga at 1.87 Å (4 O), Zn at 2.09 Å (4 O), In at 2.15 Å (5 O), In at 2.27 Å (6 O)", "from_the_defect_Å": 2.25, "in_the_perfect_film": "Ga at 1.83 Å (5 O), In at 2.08 Å (6 O), In at 2.12 Å (5 O)", "moved_from_there_Å": 0.53, "in_the_perfect_film_in_r²SCAN": {"C_Q_MHz": 3.9, "η": 0.37}, "C_Q_MHz": {"r²SCAN": 3.11, "LAK": 2.92, "HSE06": 3.27}, "η": {"r²SCAN": 0.65, "LAK": 0.64, "HSE06": 0.65}}, {"nucleus": "⁷¹Ga of atom 45", "is": "the most changed metal within 4 Å", "neighbours": "O at 1.81, 1.85, 1.87 and 1.87 Å; nearest metal Zn at 2.80 Å", "from_the_defect_Å": 2.29, "in_the_perfect_film": "O at 1.83, 1.88, 1.90, 1.91 and 2.18 Å; nearest metal Zn at 2.87 Å", "moved_from_there_Å": 0.18, "in_the_perfect_film_in_r²SCAN": {"C_Q_MHz": 12.4, "η": 0.1}, "C_Q_MHz": {"r²SCAN": 16.1, "LAK": 16.1, "HSE06": 16.5}, "η": {"r²SCAN": 0.47, "LAK": 0.47, "HSE06": 0.48}}], "other_atoms_within_4_Å": {"columns": "the atom (and its neighbours), its distance from the defect in Å, C_Q in MHz in the perfect film in r²SCAN, the same here in r²SCAN, LAK and HSE06, and η here in r²SCAN", "rows": ["In 1 (5 O) 1.97 193 -159 -157 -170 0.98", "O 85 (InGaZn, was In2GaZn) 2.02 -3.53 -2.53 -2.43 -2.60 0.82", "Zn 65 (4 O, was 5 O) 2.12 -31.3 -24.6 -24.9 -25.6 0.91", "O 120 (In3, was In3Zn) 2.19 -2.80 5.24 4.83 5.55 0.23", "O 98 (In2GaZn) 2.27 -3.60 -2.88 -2.79 -3.01 0.44", "O 80 (In2GaZn) 2.70 2.05 -1.47 -1.38 -1.57 0.77", "In 2 (6 O) 2.78 145 325 323 341 0.45", "In 16 (5 O) 2.82 -131 86 85 90 0.44", "O 164 (InGa2) 2.84 5.97 5.92 5.52 6.16 0.20", "O 95 (InGaZn) 3.29 5.03 5.54 5.18 5.75 0.23", "Ga 34 (4 O) 3.34 18.6 24.3 24.3 25.1 0.32", "In 3 (6 O, was 5 O) 3.51 185 228 227 240 0.24", "O 124 (InZn3) 3.53 -2.26 -2.74 -2.56 -2.95 0.42", "O 117 (In2Ga2, was InGa2) 3.53 3.42 -2.40 -2.24 -2.52 0.53", "O 130 (InGaZn) 3.67 5.22 3.99 3.53 4.29 0.34", "Ga 31 (4 O) 3.67 -15.8 -19.0 -19.0 -19.7 0.34", "O 112 (In3Ga) 3.68 -2.22 -2.58 -2.46 -2.69 0.45", "O 135 (Zn4) 3.95 -1.68 1.44 1.43 1.45 0.85", "Ga 41 (6 O) 4.00 -7.5 -14.0 -14.2 -14.4 0.42"]}, "run_times": ["r²SCAN ground state, with core levels and field gradients, in VASP, 2 runs (167 to 168 atoms): 674 to 863 s each on 16 vCPUs (AMD EPYC, Intel Xeon).", "LAK ground state, with core levels and field gradients, in VASP (167 atoms): 852 s on 16 vCPUs (AMD EPYC).", "HSE06 ground state, with core levels and field gradients, in VASP (167 atoms): 3,549 s on 16 vCPUs (AMD EPYC)."]}